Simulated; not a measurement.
{"formula": "Mg2(BO3)F", "space_group": "Pnma", "property": "point defect", "of": {"defect": "Be on B's site"}, "method": {"name": "r²SCAN supercell at one k-point, searched from several starting structures in PBEsol, corrected for its size, and set against HSE06's band edges", "program": "VASP 6.6.1, with our DFT code for the band edges and the permittivity, and pydefect 0.10.1 for the correction", "known_error": "Twenty-four acceptors' levels were 0.26 eV from measured ones on average, and mostly too deep; formation energies were 0.5 eV off for Schottky and Frenkel pairs, nearly all in halides, and a like calculation of neutral oxygen vacancies was 0.8 eV off."}, "notes": ["Charges from +1 to −1 were calculated, in a supercell of 112 atoms whose images lie 11.2 Å apart. There, at one mean-value k-point, away from Γ, VASP relaxed eight defect structures with PBEsol, and then, with r²SCAN, the best at each charge that the defect held. A relaxation stops, often at its first step in the second functional, once it is predicted to gain under 4 meV more in the first or 8 meV in the second, and that gain is counted. One that runs out of steps may have up to 50 meV left. The size correction (after Kumagai and Oba) uses a static permittivity of 5.9 to 9.1 by axis.", "The remaining notes are on the crystal's structure and ground state.", "The gap in r²SCAN is typically 20 to 30% too narrow, by our tests."], "caution": "Some of these results are doubtful; see the notes after them.", "structure": {"cell": {"a": 9.328, "b": 3.091, "c": 9.41}, "sites": [["Mg", "4c", 0.1017, 0.25, 0.1813], ["Mg", "4c", 0.1345, 0.25, 0.57], ["B", "4c", 0.173, 0.25, 0.87], ["O", "4c", 0.0285, 0.25, 0.8571], ["O", "4c", 0.2387, 0.25, 0.0025], ["O", "4c", 0.2569, 0.25, 0.7483], ["F", "4c", 0.0081, 0.25, 0.39]], "relaxed_in": "r²SCAN", "starting_structure": "a measured one from the Crystallography Open Database"}, "values": {"host_band_gap_eV": 6.54, "stable_charges": [0, -1], "transition_levels": [{"charges": "0/-1", "above_valence_band_eV": 1.86, "below_conduction_band_eV": 4.68}], "formation_energy_with_fermi_level_at_valence_band_top_eV": {"0": 2.19, "-1": 4.05}, "formation_energy_with_fermi_level_in_mid_gap_eV": 0.78, "growth_for_these_energies": {"favours_the_defect": "most", "chemical_potentials_from_elements_at_0_K_eV": {"Be": -4.86, "B": -5.33}, "in_equilibrium_with": ["O₂ gas at 1000 K and 1 bar", "solid Mg₃(BO₃)F₃ from the Materials Project", "solid Mg₅(BO₃)₃F from the Materials Project", "solid BeO from the Materials Project", "solid MgO from the Materials Project"]}, "unpaired_electrons": {"0": 1, "-1": 0}, "capture_of_a_carrier": {"charge_before": 0, "captures": "electron", "zero_phonon_line_eV": 4.68, "relaxation_energy_eV": 1.36, "mean_phonon_energy_meV": 81, "huang_rhys_factor": 16.7, "classical_barrier_to_nonradiative_capture_eV": 2.04, "emission_peak_if_radiative_eV": 3.32, "emission_width_at_300_K_eV": 0.81}}, "ground_state": {"method": "r²SCAN", "program": "our DFT code", "energy_above_hull_meV_per_atom": 4, "magnetic_order": "none"}, "notes_on_the_results": {"notes": ["Aligned by the mean electrostatic potential, HSE06's valence-band top lies 0.91 eV below r²SCAN's, and its conduction-band bottom 0.25 eV above r²SCAN's, whose gap is 5.38 eV with the supercell's settings. Unless it is said below, a deep level stays put while those edges move, so its depth changes by that edge's shift.", "At a charge of −1, it has 3 O at 1.49 to 1.53 Å, where B had 3 O at 1.35 to 1.39 Å. At a charge of 0, with one unpaired electron and 70% of the atoms' spin on one O, it has 3 O at 1.48 to 1.54 Å, where B had 3 O at 1.35 to 1.39 Å.", "These energies put the crystal 4 meV per atom above its competing phases of other formulas, which is within the functional's error, so it is taken as level with them, which narrows the chemical potentials' range or fixes them.", "At a charge of 0 the defect can capture an electron from the conduction-band bottom, which frees 4.68 eV. The atoms then move, by 1.9 amu^½ Å in mass-weighted distance, and give 1.36 eV to phonons, so the emission peaks at 3.32 eV. Of that relaxation, 0.48 eV is the correction for the cell's size, mostly for the ions' polarisation beyond it. The motion and its forces are only those within the cell. By the forces that set off that motion, the phonons' mean energy is 81 meV, and so the Huang–Rhys factor is 17. That makes the band 0.78 eV wide at half its height in the cold, and 0.81 eV at 300 K. The two states' parabolas cross 2.0 eV up, which is the classical barrier to capture without light. Any error in HSE06's gap passes into these energies. Stiff modes rule the phonons' mean energy, so the Huang–Rhys factor is a lower bound. The electron is taken from its band's edge, though by this method it first traps itself in this crystal, by perhaps 0.83 eV, which would lower the zero-phonon line by as much. In our tests in GaN, this method's emission peaks were 0.15 to 0.9 eV too low.", "With the Fermi level at the valence-band top, the formation energy is 3.70 eV at a charge of +1. By these runs that charge is never stable, and in a larger cell the defect may not keep it.", "F₂ and O₂ are taken as no richer than at 1000 K and 1 bar, and all else is at 0 K. With the Fermi level less than 2.49 eV below the conduction-band bottom its energy is below zero, so it would form until it had pushed the Fermi level back.", "Only the nearest neighbours are listed, so longer bonds may be left out. HSE06 often makes so wide a gap too narrow, by a few tenths of an eV or, in the widest, by over 2 eV, so levels may lie further from one edge or both than is given, and one just inside the true gap may be missed. The edges' error also passes into the formation energies of charged states, and of those with a shallow or localised carrier."]}, "run_times": {"this_property": ["Our DFT code, r²SCAN single point (28 atoms, 32 k-points): 9 s on 4 vCPUs (AMD EPYC).", "Our DFT code, HSE06 single point with band energies (28 atoms, 24 k-points, bands at 2 k-points): 66 s on 16 vCPUs (AMD EPYC).", "Our DFT code, r²SCAN single point with band energies (28 atoms, 108 k-points, bands at 4 k-points): 21 s on 4 vCPUs (AMD EPYC).", "Our DFT code, r²SCAN DFPT Γ-point phonons, permittivity and Born charges with their ground state (28 atoms, 32 k-points, further k-points of its own for the field's response): 67 s on 16 vCPUs (AMD EPYC).", "pydefect, finite-size charge corrections, 10 runs: 2 to 3 s each on 4 vCPUs (AMD EPYC), summing to 27 s.", "Its runs, timed or not, include those on the perfect crystal, and any on an element, but not those behind its hull of competing phases."]}}